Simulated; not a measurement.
{"formula": "CdZn3Te4", "space_group": "P-43m", "property": "surface energy and band edges", "of": {"face": "(1 1 0)", "terminations": ["Te, with 2 Zn at 0.09 Å beneath it as cut", "CdZnTe2, with Te at 2.10 Å beneath it as cut"]}, "method": {"name": "r²SCAN+rVV10 on a slab, with HSE06 for the band edges that are marked so", "program": "dft", "known_error": "In our tests on ten faces, ionisation energies were on average 0.4 eV off in HSE06 and 0.8 in r²SCAN, and up to 1.1 and 1.7 too low (MgO), and seven faces' affinities 0.3 and 0.4 eV off on average, and up to 0.9 and 1.2; the surface energy is untested."}, "notes": ["The cut breaks 5.5 Zn–Te (2.65 Å) and 1.8 Cd–Te (2.79 Å) bonds per nm², for the two new faces together.", "The slab's two sides differ, so its energy and stress are their means, and any pair of numbers is in the order of the terminations.", "The slab is bare and stoichiometric. A learned potential (PET-OMat) chose its cut and starting positions, from which r²SCAN+rVV10 relaxed it, with its middle held. A reconstruction may have been missed.", "The remaining notes are on the crystal's structure and ground state.", "The gap in r²SCAN+rVV10 is typically 20 to 30% too narrow, by our tests.", "With spin–orbit coupling a gap in r²SCAN+rVV10 is usually too narrow, so it needn't be nearer the real one than the gap without."], "structure": {"cell": {"a": 6.192}, "sites": [["Cd", "1a", 0, 0, 0], ["Zn", "3c", 0, 0.5, 0.5], ["Te", "4e", 0.2598, 0.2598, 0.2598]], "relaxed_in": "r²SCAN+rVV10", "starting_structure": "an ordered model of a disordered alloy, made by putting other elements into a structure from the Materials Project or the Crystallography Open Database and relaxing it with the learned potential PET-OMat", "slab": {"atoms": 40, "thickness_A": 21.9, "surface_cell": {"a": 6.19, "b": 8.76, "gamma": 90.0}}}, "values": {"mean_surface_energy_J_per_m2": 0.41, "ionisation_energy_eV": [5.45, 5.38], "electron_affinity_eV": [3.88, 3.81], "ionisation_energy_hse06_eV": [5.7, 5.63], "electron_affinity_hse06_eV": [3.66, 3.59], "mean_tensile_surface_stress_averaged_over_directions_N_per_m": 0.3, "outer_atoms_move_out_from_slab_middle_A": [{"Te": 0.24}, {"Cd": -0.51, "Zn": -0.59, "Te": 0.17}]}, "ground_state": {"method": "r²SCAN+rVV10", "program": "dft", "energy_above_hull_meV_per_atom": 11, "magnetic_order": "none"}, "notes_on_the_results": {"notes": ["The values leave out spin–orbit coupling, which takes the crystal's gap from 1.57 to 1.30 eV, and can move both band edges."]}, "run_times": {"this_property": ["The learned potential PET-OMat, first guess at the structure, which DFT may not use (8 atoms): 14 s on 4 vCPUs (Intel Xeon).", "The learned potential PET-OMat, screening and relaxations of candidate slabs, 3 runs (at most 128 atoms): from 34 s (1 face) to 3.0 min (9 faces) on 16 vCPUs, summing to 4.5 min.", "r²SCAN+rVV10 single point, 13 runs: from 15 s (24 atoms, 16 k-points, cell with vacuum) to 7.6 min (48 atoms, 36 k-points, cell with vacuum) on 16 vCPUs, summing to 17 min.", "r²SCAN+rVV10 single point, 7 runs: from 6 s (8 atoms, 4×4×4 k-mesh) to 90 s (8 atoms, 864 k-points) on 4 vCPUs, summing to 4.2 min.", "r²SCAN+rVV10 relaxation in a fixed cell (24 atoms, 6 k-points, cell with vacuum, 4 steps): 2.5 min on 4 vCPUs (Intel Xeon Platinum 8259CL).", "r²SCAN+rVV10 relaxation in a fixed cell, 7 runs (cell with vacuum): from 14 s (24 atoms, 9 k-points, 5 steps) to 3.7 min (96 atoms, 4 k-points, 6 steps) on 16 vCPUs (AMD EPYC), summing to 12 min.", "r²SCAN+rVV10 single point with band energies, 4 runs (cell with vacuum): from 27 s (32 atoms, 16 k-points, bands at 11 k-points) to 12 min (96 atoms, 4 k-points, bands at 12 k-points) on 16 vCPUs, summing to 18 min.", "r²SCAN+rVV10 single point with band energies, 2 runs (8 atoms, bands at 1 k-point): 7 s (32 k-points) and 8 s (54 k-points) on 4 vCPUs (AMD EPYC).", "HSE06 single point with band energies (8 atoms, 54 k-points, bands at 1 k-point): 24 s on 16 vCPUs (AMD EPYC).", "HSE06 single point, 3 runs (cell with vacuum): from 4.9 min (24 atoms, 4 k-points) to 5.5 min (64 atoms, 1 k-point) on 16 vCPUs (AMD EPYC), summing to 15 min.", "HSE06 single point (64 atoms, 1 k-point, cell with vacuum): 10 min on 32 vCPUs (AMD EPYC).", "Together these used 24 vCPU-hours.", "These runs were for 5 cuts of its faces together."]}}